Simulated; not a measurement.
{"formula": "AgCrF6", "space_group": "P-1", "property": "relaxed structure and formation energy", "method": {"name": "r²SCAN+U+rVV10 (U = 1 eV on Cr)", "program": "dft", "known_error": "On oxides and halides with a U in our tests, it missed measured formation enthalpies by 0.03 eV per atom and volumes by 2% on average; but in 131 F-rich crystals, r²SCAN+rVV10, mostly without a U, made every volume smaller than the measured one, by 6% on average. Its competing phases and elements may have used any of our builds. Put on one zero, their energies agreed within 0.13 meV per atom in nine of ten, but about one magnetic run in fifty ended in another state."}, "notes": ["A learned potential took the relaxation's first steps, and DFT finished it. No distortion of lower symmetry was looked for, except any that an order of spins or orbitals brings, so the crystal may be unstable against one.", "The hull is built from a list of measured and predicted phases of these elements, in the same method. Most of those were relaxed by a learned potential and then loosely by DFT, which in a few left the potential's cell as it was.", "The energies of the metals with a U, and of O₂, F₂ and Cl₂, each have a shift that is fitted to measured formation enthalpies.", "In our tests on fluorides of Cr and Co, the method favoured the metal's higher valence by about 0.2 eV per metal atom, which bears on the energy above the hull.", "A label such as F1 counts that element's sites, in the structure's order.", "The formation energy is relative to fcc Ag, Cr's fitted energy and F₂'s fitted energy.", "r²SCAN+U+rVV10 can choose the wrong magnetic order, or give one to a crystal that really has none.", "With a U, an order of the d orbitals can distort a crystal far more than it really does."], "caution": "Some of these results are doubtful; see the notes after them.", "values": {"formation_energy_eV_per_atom": -2.15, "energy_above_hull_meV_per_atom": 0, "band_gap_eV": 0.69, "gap_is_direct": false, "least_direct_gap_eV": 0.72, "density_g_per_cm3": 4.59, "volume_Å3_per_atom": 12.4, "magnetic_order": "ferrimagnetic", "kind_of_order_is_decided_in_this_method": true, "net_moment_μB_per_formula_unit": 1.0, "dimensions_of_bonding": 3, "is_polar": false, "nearest_neighbours_Å": {"Cr–F": 1.78, "Ag–F": 2.09}, "neighbours": {"Ag": "6 F (2 at 2.09, 2 at 2.15 and 2 at 2.42 Å) [AgF₆ octahedron, uneven bonds, angles 85 to 95°]", "Cr": "6 F (2 at 1.78, 2 at 1.82 and 2 at 1.87 Å) [CrF₆ octahedron]", "F1": "1 Cr at 1.78 Å and 1 Ag at 2.42 Å (Cr–F–Ag 134°)", "F2": "1 Cr at 1.82 Å and 1 Ag at 2.15 Å (Cr–F–Ag 134°)", "F3": "1 Cr at 1.87 Å and 1 Ag at 2.09 Å (Cr–F–Ag 128°)"}, "shortest_distances_of_other_pairs_Å": {"Ag–Cr": 3.57}, "lowest_mixture_of_other_formulas": [{"formula": "CrF4", "space_group": "C2/c", "share_of_atoms": 0.625, "formation_energy_eV_per_atom": -2.605, "structure_is_from": "the Materials Project"}, {"formula": "AgF2", "space_group": "Pbca", "share_of_atoms": 0.375, "formation_energy_eV_per_atom": -1.324, "structure_is_from": "the Materials Project"}], "energy_above_that_mixture_meV_per_atom": -26}, "structure": {"cell": {"a": 4.845, "b": 4.949, "c": 5.361, "alpha": 113.62, "beta": 91.51, "gamma": 118.91}, "sites": [["Ag", "1a", 0, 0, 0], ["Cr", "1f", 0.5, 0, 0.5], ["F", "2i", 0.1287, 0.5904, 0.2852], ["F", "2i", 0.2751, 0.154, 0.7206], ["F", "2i", 0.4389, 0.1729, 0.2651]], "relaxed_in": "r²SCAN+U+rVV10 (U = 1 eV on Cr)", "before_relaxation": {"source": "a calculated one from the Alexandria database", "space_group": "C2/m", "cell": {"a": 5.412, "b": 8.922, "c": 5.333, "beta": 108.33}, "sites": [["Ag", "2a", 0, 0, 0], ["Cr", "2d", 0, 0.5, 0.5], ["F", "4i", 0.2891, 0, 0.7031], ["F", "8j", 0.2196, 0.3557, 0.729]]}}, "notes_on_the_results": {"notes": ["The crystal's relaxation began in space group C2/m with 8 atoms in the primitive cell, and didn't keep that symmetry.", "Through its 6 F, Ag shares corners with 6 Cr. Through its 6 F, Cr shares corners with 6 Ag.", "No other structure of this formula was found to lie lower.", "Against the structure on which the magnetic orders were first compared, the lowest one's relaxation strains the crystal by up to 32.6% and shifts atoms by up to 0.67 Å.", "Occupations of the d shells' natural orbitals, out of 1 for each spin, with U = 1 eV on Cr: Cr, majority 0.95, 0.93, 0.37, 0.33, 0.30 and minority 0.30, 0.27, 0.20, 0.15, 0.14.", "The electrons with a U may settle in several states, and this is the lowest that a search found in this cell. The orbitals with a U have less symmetry than the starting structure, and the atoms were free to follow.", "The band gap is indirect, from a point near k = (−0.59, 0.01, 0.37) to a point near k = (0.18, 0.15, 0.3). Both edges of the gap belong to the majority spin. The least direct gap within one spin lies at a point near k = (0.31, 0.06, 0.37). Here k is in the reciprocal axes of the conventional cell.", "The crystal has moments on Ag, which has no U, and in our tests on such compounds the gap in r²SCAN+U+rVV10 was typically a third of HSE06's."]}, "run_times": {"relaxation_and_ground_state": ["The learned potential PET-OMat, first guess at the structure, which DFT may not use (8 atoms): 12 s on 4 vCPUs (AMD EPYC).", "r²SCAN+U+rVV10 single point, 22 runs (8 atoms): from 9 s (135 k-points, light settings) to 26 s (180 k-points, spin-polarised, light settings) on 4 vCPUs (AMD EPYC), summing to 4.9 min.", "r²SCAN+U+rVV10 single point, 45 runs (spin-polarised): from 7 s (16 atoms, 64 k-points, light settings) to 28 s (16 atoms, 192 k-points) on 16 vCPUs (AMD EPYC), summing to 9.4 min.", "r²SCAN+U+rVV10 search for the lowest filling of the orbitals, 3 runs (spin-polarised, light settings): from 25 s (16 atoms, 18 k-points) to 55 s (8 atoms, 3×3×3 k-mesh) on 4 vCPUs (AMD EPYC), summing to 2.2 min.", "r²SCAN+U+rVV10 relaxation, 24 runs (spin-polarised): from 10 s (8 atoms, 180 k-points, 2 steps) to 80 s (16 atoms, 90 k-points, 21 steps) on 16 vCPUs (AMD EPYC), summing to 11 min.", "r²SCAN+U+rVV10 single point (8 atoms, 80 k-points, spin-polarised): 54 s on 4 vCPUs (AMD EPYC).", "r²SCAN+U+rVV10 single point with band energies, 3 runs (8 atoms, 432 k-points, spin-polarised): from 13 s (bands at 45 k-points) to 20 s (bands at 657 k-points) on 16 vCPUs (AMD EPYC), summing to 48 s.", "Together these used 6.1 vCPU-hours."]}}